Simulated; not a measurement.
{"formula": "MgMnB4", "space_group": "Pbam", "property": "electric field gradients and quadrupole couplings", "method": {"name": "r²SCAN", "program": "dft", "known_error": "In our tests on 74 crystals, none a known magnet or with a U, 83 quadrupole couplings lay typically 10% from the measured ones, but small ones can be far off, and in four salts with nearly degenerate d orbitals Fe's Mössbauer splittings were mostly 1.6 to 3 times too large."}, "notes": ["The gradients are for atoms at rest. Vzz is the tensor's principal value of largest size. A coupling is the size of eQVzz/h, for the isotope's tabulated quadrupole moment Q (Stone, IAEA, INDC(NDS)-0833, 2021). A site's number counts its element's sites in the structure's order.", "The gradients are those of the magnetic state, whose order, uneven filling of the orbitals or slight distortion can give a site a gradient or an asymmetry that the structure's symmetry forbids. Where it makes a site's atoms differ, the largest is given. An NQR line leaves out the hyperfine field of that order, which would split it.", "The remaining notes are on the crystal's structure and ground state.", "r²SCAN can give a metal moments that are too large, or that the real one lacks, and can choose the wrong order."], "caution": "Some of these results are doubtful; see the notes after them.", "values": {"sites": {"Mg": {"Vzz_1e21_V_per_m2": -0.49, "asymmetry": 0.38, "isotope": "25Mg", "quadrupole_coupling_size_MHz": 2.35, "highest_NQR_line_MHz": 0.687}, "Mn": {"Vzz_1e21_V_per_m2": 4.2, "asymmetry": 0.36, "isotope": "55Mn", "quadrupole_coupling_size_MHz": 33.5, "highest_NQR_line_MHz": 9.82}, "B1": {"Vzz_1e21_V_per_m2": -1.03, "asymmetry": 0.83, "Vzz_axis": "at 43° to its shortest bond (to B)", "isotope": "11B", "quadrupole_coupling_size_MHz": 1.01, "highest_NQR_line_MHz": 0.56}, "B2": {"Vzz_1e21_V_per_m2": 0.78, "asymmetry": 0.39, "Vzz_axis": "along c", "isotope": "11B", "quadrupole_coupling_size_MHz": 0.761, "highest_NQR_line_MHz": 0.39}, "B3": {"Vzz_1e21_V_per_m2": -1.13, "asymmetry": 0.81, "Vzz_axis": "towards a neighbouring B", "isotope": "11B", "quadrupole_coupling_size_MHz": 1.11, "highest_NQR_line_MHz": 0.612}, "B4": {"Vzz_1e21_V_per_m2": -0.92, "asymmetry": 0.02, "Vzz_axis": "towards a neighbouring B", "isotope": "11B", "quadrupole_coupling_size_MHz": 0.903, "highest_NQR_line_MHz": 0.452}}}, "structure": {"cell": {"a": 5.82, "b": 11.186, "c": 3.203}, "sites": [["Mg", "4g", 0.1241, 0.1513, 0], ["Mn", "4g", 0.133, 0.4138, 0], ["B", "4h", 0.021, 0.6946, 0.5], ["B", "4h", 0.1156, 0.5493, 0.5], ["B", "4h", 0.1338, 0.9697, 0.5], ["B", "4h", 0.21, 0.8147, 0.5]], "relaxed_in": "r²SCAN", "starting_structure": "a calculated one from the Open Quantum Materials Database"}, "ground_state": {"method": "r²SCAN", "program": "dft", "energy_above_hull_meV_per_atom": 0, "magnetic_order": "antiferromagnetic"}, "notes_on_the_results": {"notes": ["By Löwdin's projections, B1's p orbital along the axis of Vzz holds 0.97 electrons, and the two across it 0.92 each on average; B3's p orbital along the axis of Vzz holds 0.97 electrons, and the two across it 0.91 each on average; B4's p orbital along the axis of Vzz holds 0.95 electrons, and the two across it 0.93 each on average. These counts move charge from anions to cations, so they compare only between sites with like neighbours, and to about 0.03 electron. In our tests an imbalance of under 0.2 electron followed the gradient poorly.", "At Mg and Mn, a coarser mesh of k-points may change the gradient by up to a quarter, or by 0.04 × 10²¹ V/m² where it is small.", "Where the asymmetry is near 1, Vzz's sign and axis say little."]}, "run_times": {"this_property": ["r²SCAN single point with electric field gradients, 2 runs (24 atoms, spin-polarised): 63 s (396 k-points) and 2.1 min (896 k-points) on 16 vCPUs (AMD EPYC).", "r²SCAN single point (24 atoms, 396 k-points, spin-polarised): 69 s on 16 vCPUs (AMD EPYC).", "Together these used 69 vCPU-minutes."]}}